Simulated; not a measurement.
{"formula": "Li3Mg2ReO6", "space_group": "C2/m", "property": "band gap", "method": {"name": "HSE06, without phonons or spin–orbit coupling", "program": "dft", "known_error": "In our one test on a magnet of a 4d or 5d metal HSE06's gap was about 2 eV wider than the measured one, and in 44 magnetic insulators of 3d metals it missed by 0.7 eV on average."}, "notes": ["Whether the gap is direct is judged in the zone of the magnetic cell, which is twice as large as the crystal's primitive cell and folds its bands.", "Spin–orbit coupling, which is left out, may change this gap.", "The remaining notes are on the crystal's structure and ground state.", "The magnetic orders were compared without spin–orbit coupling, which is strong on Re, and can change which is lowest.", "r²SCAN can choose the wrong magnetic order, or give one to a crystal that really has none."], "caution": "Some of these results are doubtful; see the notes after them.", "values": {"band_gap_eV": 1.71, "gap_type": "indirect", "least_direct_gap_eV": 1.8, "band_gap_with_spin_orbit_eV": null}, "structure": {"cell": {"a": 5.146, "b": 8.949, "c": 5.109, "beta": 109.6}, "sites": [["Li", "2a", 0, 0, 0], ["Li", "4g", 0, 0.3293, 0], ["Mg", "4h", 0, 0.1679, 0.5], ["Re", "2d", 0, 0.5, 0.5], ["O", "4i", 0.2589, 0, 0.7251], ["O", "8j", 0.2371, 0.3396, 0.7321]], "relaxed_in": "r²SCAN", "starting_structure": "a calculated one from the Open Quantum Materials Database"}, "ground_state": {"method": "r²SCAN", "program": "dft", "energy_above_hull_meV_per_atom": 47, "band_gap_eV": 0.48, "band_gap_with_spin_orbit_eV": 0.47, "magnetic_order": "antiferromagnetic"}, "notes_on_the_results": {"notes": ["HSE06 can hold up moments and open a false gap in a compound of a 4d or 5d metal that is really a metal, as many ruthenates and molybdates are.", "HSE06 with spin–orbit coupling isn't set up here for magnets. The change that the coupling makes in r²SCAN would leave a gap of 1.70 eV, but what it does to this partly filled shell there needn't hold in HSE06.", "The remaining notes are on the crystal's structure and ground state.", "In its magnetic order, a distortion strains the crystal by up to 0.7% and shifts atoms by up to 0.05 Å, which is averaged out in the structure that is given."]}, "run_times": {"this_property": ["HSE06 single point with band energies (24 atoms, 32 k-points, bands at 9 k-points, spin-polarised): 26 s on 16 vCPUs (AMD EPYC)."]}}